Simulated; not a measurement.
{"formula": "Ba2Zn2In", "space_group": "Cmmm", "property": "plasma frequency and Fermi velocity", "method": {"name": "r²SCAN", "program": "The DFT code and BoltzTraP2 26.3.1", "known_error": "In our tests on 28 metals, its plasma frequencies missed the measured ones by 13% in the median and were mostly too high, most of all in the magnets Fe and FeSn, at 1.7 and 2.6 times the measured."}, "notes": ["BoltzTraP2 interpolated the bands from 240 irreducible k-points. The sums over the Fermi surface are at 300 K, without spin–orbit coupling. The plasma frequency is Drude's, unscreened. All electrons are taken to have one mean free path λ, which isn't calculated. Correlations that make electrons heavier are left out."], "values": {"plasma_frequency_eV": 3.72, "rms_fermi_velocity_1e5_m_per_s": 5.26, "resistivity_times_mean_free_path_1e-16_ohm_m2": 19.5, "lowest_plasma_frequency_eV": 2.43, "highest_plasma_frequency_eV": 4.23, "resistivity_times_mean_free_path_along_best_axis_1e-16_ohm_m2": 14.5, "resistivity_times_mean_free_path_along_worst_axis_1e-16_ohm_m2": 44.8}, "structure": {"cell": {"a": 4.483, "b": 16.497, "c": 4.401}, "sites": [["Ba", "4i", 0, 0.119, 0], ["Zn", "4j", 0, 0.2859, 0.5], ["In", "2c", 0.5, 0, 0.5]], "relaxed_in": "r²SCAN", "starting_structure": "a calculated one from the Alexandria database"}, "ground_state": {"method": "r²SCAN", "program": "dft", "energy_above_hull_meV_per_atom": 65, "magnetic_order": "none"}, "notes_on_the_results": {"notes": ["The plasma frequency is 4.23 eV along c, 4.21 along a and 2.43 along b, with a root mean square of 3.72. On their own k-mesh, these sums have 0.62 states per eV and atom at the Fermi level.", "The resistivity times λ is 14.5 × 10⁻¹⁶ Ω m² along c, 16.0 along a and 44.8 along b, with a harmonic mean of 19.5.", "The remaining notes are on the crystal's structure and ground state.", "Another structure of this formula, one from Alexandria in space group Immm, lies 23 meV per atom below the crystal."]}, "run_times": {"this_property": ["r²SCAN single point with band energies, 2 runs (5 atoms, 280 k-points): 12 s (bands at 88 k-points) and 14 s (bands at 240 k-points) on 4 vCPUs (AMD EPYC).", "r²SCAN single point with band energies (5 atoms, 280 k-points, bands at 320 k-points): 9 s on 16 vCPUs (AMD EPYC).", "BoltzTraP2, band interpolation and Boltzmann transport, 2 runs (5 atoms, 5 bands): 4 s (88 irreducible k-points) and 6 s (240 irreducible k-points) on 4 vCPUs (Intel Xeon).", "Together these used 4.8 vCPU-minutes."]}}